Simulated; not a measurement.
{"formula": "Zr3Pd4Bi4", "space_group": "I-42m", "property": "elastic stiffness", "method": {"name": "r²SCAN, from the stresses under strains of about 1% with the atoms relaxed, at 0 K", "program": "dft", "known_error": "In our tests of r²SCAN on semiconductors and insulators without moments, the bulk modulus was typically 6% from the measured one (167 crystals), and the shear modulus 4%, mostly too high (57)."}, "notes": ["The constants are the independent ones, in Voigt's notation, with x along a and y in the plane of a and b.", "The first three moduli are a polycrystal's, as Hill's means of Reuss's and Voigt's bounds, and they give the sound speeds and the Debye temperature. The hydrostatic bulk modulus is a single crystal's, in the limit of zero pressure. The minimum conductivity is Cahill's estimate of what vibrations alone would carry in the same solid fully disordered, at high temperature, and isn't the crystal's.", "An elastically stable crystal can still have unstable vibrations.", "The values leave out spin–orbit coupling.", "The remaining notes are on the crystal's structure and ground state.", "Without spin–orbit coupling, the gap in r²SCAN of a compound of Pb, Bi or Po can be far wider than the real one, as it is in PbTe and Bi₂Te₃."], "structure": {"cell": {"a": 6.483, "c": 12.716}, "sites": [["Zr", "2a", 0, 0, 0], ["Zr", "4d", 0, 0.5, 0.25], ["Pd", "8i", 0.234, 0.234, 0.1298], ["Bi", "4c", 0, 0.5, 0], ["Bi", "4e", 0, 0, 0.2675]], "relaxed_in": "r²SCAN", "starting_structure": "a calculated one from the Open Quantum Materials Database"}, "values": {"bulk_modulus_GPa": 99.8, "shear_modulus_GPa": 38.8, "young_modulus_GPa": 103, "poisson_ratio": 0.33, "elastically_stable": true, "elastic_constants_GPa": {"C11": 142, "C12": 80.4, "C13": 78.1, "C33": 141, "C44": 42.6, "C66": 49.0}, "density_g_per_cm3": 9.54, "hydrostatic_bulk_modulus_GPa": 99.8, "bulk_modulus_bounds_GPa": [99.8, 99.8], "shear_modulus_bounds_GPa": [38.2, 39.4], "universal_anisotropy_index": 0.16, "bulk_over_shear_modulus": 2.57, "young_moduli_along_x_y_z_GPa": [84.8, 84.8, 86.3], "linear_compressibilities_along_x_y_z_per_TPa": [3.29, 3.29, 3.45], "longitudinal_sound_speed_km_per_s": 3.99, "transverse_sound_speed_km_per_s": 2.02, "mean_sound_speed_km_per_s": 2.26, "debye_temperature_K": 232, "minimum_lattice_thermal_conductivity_W_per_m_K": 0.53}, "ground_state": {"method": "r²SCAN", "program": "dft", "energy_above_hull_meV_per_atom": 0, "magnetic_order": "none"}, "run_times": {"this_property": ["r²SCAN relaxation in a fixed cell for the elastic constants, 5 runs (11 atoms, 200 k-points): from 12 s (1 step) to 45 s (4 steps) on 16 vCPUs (AMD EPYC), summing to 2.9 min."]}}